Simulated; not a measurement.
{"formula": "CuAuF5", "space_group": "P-1", "property": "band gap", "method": {"name": "HSE06, without phonons or spin–orbit coupling, but for the values that name the coupling", "program": "dft", "known_error": "In our tests on 44 magnetic insulators of 3d metals, HSE06 missed the measured gap, mostly an edge of absorption, by 0.7 eV on average, and was usually too wide."}, "notes": ["Whether the gap is direct is judged in the zone of the magnetic cell, which is twice as large as the crystal's primitive cell and folds its bands.", "Excitations within a partly filled d shell can absorb light far below this gap.", "That is with the moments along c, and is only an estimate, since a magnet's band edges may be other states in the two methods.", "The remaining notes are on the crystal's structure and ground state.", "r²SCAN can choose the wrong magnetic order, or give one to a crystal that really has none."], "structure": {"cell": {"a": 3.718, "b": 4.99, "c": 5.493, "alpha": 89.89, "beta": 83.06, "gamma": 71.29}, "sites": [["Cu", "1a", 0, 0, 0], ["Au", "1g", 0, 0.5, 0.5], ["F", "1d", 0.5, 0, 0], ["F", "2i", 0.1414, 0.6355, 0.1828], ["F", "2i", 0.1772, 0.7735, 0.6595]], "relaxed_in": "r²SCAN", "starting_structure": "a measured one from the Crystallography Open Database"}, "values": {"band_gap_eV": 3.18, "gap_type": "direct", "least_direct_gap_eV": 3.18, "band_gap_with_spin_orbit_eV": 3.21, "sizes_of_the_largest_moments_within_atomic_spheres_μB": {"Cu": 0.82}}, "ground_state": {"method": "r²SCAN", "program": "dft", "energy_above_hull_meV_per_atom": 0, "band_gap_eV": 0.74, "band_gap_with_spin_orbit_eV": 0.77, "magnetic_order": "antiferromagnetic"}, "notes_on_the_results": {"notes": ["The gap with spin–orbit coupling is HSE06's, plus the 0.03 eV that the coupling adds to the gap in r²SCAN on this structure."]}, "run_times": {"this_property": ["HSE06 single point with band energies (14 atoms, 48 k-points, bands at 2 k-points, spin-polarised): 2.6 min on 16 vCPUs (AMD EPYC)."]}}